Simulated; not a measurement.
{"formula": "Zr3SiO8", "space_group": "I-42m", "property": "band gap under pressure", "method": {"name": "r²SCAN, from cells of slightly less and more volume with the shape and atoms relaxed, at 0 K", "program": "dft", "known_error": "In our tests of r²SCAN on nine mostly stiff crystals without moments, the gap's dE/d ln V was on average 1.0 eV from the measured one and its dE/dP 7 meV per GPa, though a soft crystal's error per GPa can be many times that."}, "notes": ["The remaining notes are on the crystal's structure and ground state.", "The gap in r²SCAN is typically 20 to 30% too narrow, by our tests."], "values": {"gap_slope_with_pressure_meV_per_GPa": 8.6, "gap_slope_with_log_volume_eV": -1.96, "least_direct_gap_slope_with_log_volume_eV": -3.82, "hydrostatic_bulk_modulus_GPa": 227}, "structure": {"cell": {"a": 4.966, "c": 10.455}, "sites": [["Zr", "2a", 0, 0, 0], ["Zr", "4d", 0, 0.5, 0.25], ["Si", "2b", 0, 0, 0.5], ["O", "8i", 0.1893, 0.1893, 0.1613], ["O", "8i", 0.201, 0.201, 0.4161]], "relaxed_in": "r²SCAN", "starting_structure": "a calculated one from the Open Quantum Materials Database"}, "ground_state": {"method": "r²SCAN", "program": "dft", "energy_above_hull_meV_per_atom": 47, "band_gap_eV": 4.53, "magnetic_order": "none"}, "notes_on_the_results": {"notes": ["With 2% less and more volume (steps of 0.02 in ln V), and the shape and atoms relaxed, the pressure changes by +4.74 and −4.34 GPa, which is a bulk modulus of 227 GPa. Each 1% of volume changes a by 0.28% and c by 0.44%.", "The r²SCAN gap changes by +39 meV when squeezed and by −40 meV when stretched, so dE/d ln V is −1.96 eV and dE/dP is 8.6 meV per GPa.", "The least direct gap changes by +75 meV when squeezed and by −78 meV when stretched, so its dE/d ln V is −3.82 eV and its dE/dP is 16.8 meV per GPa."]}, "run_times": {"this_property": ["r²SCAN relaxation in a fixed cell, 5 runs (12 atoms, 288 k-points): from 5 s (1 step) to 9 s (4 steps) on 16 vCPUs (AMD EPYC), summing to 34 s.", "r²SCAN single point with band energies, 3 runs (12 atoms, 75 k-points): from 8 s (bands at 22 k-points) to 11 s (bands at 41 k-points) on 4 vCPUs (AMD EPYC), summing to 27 s.", "Together these used 11 vCPU-minutes."]}}